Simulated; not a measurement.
{"series": "The residual resistivity of amorphous Mo–P", "what_changes": "the share of P", "about": "These values are gathered from the members' own records, and the series may have further members that aren't given here. A pair of members is compared in the methods that have both. The methods disagree on it if two put it in opposite orders, each by more than any stated margin, and it's otherwise too close to tell if one is within that margin. Signs are counted likewise. A percentage is null where the mean size is within the margin. Agreement between methods doesn't show that they're right.", "quantities": [{"quantity": "the residual resistivity, in µΩ·cm", "methods_and_checks": ["The Kubo–Greenwood formula on plane-wave DFT in VASP, with our own extrapolation from an added scattering rate η to none, in three glasses of about 140 atoms that a learned potential quenched, with their atoms at rest after relaxations by a learned potential and then PBEsol. The cells' scatter leaves a value unsure by several per cent or more, in all the methods alike, so close members' order is unsure. We haven't tested the size of the glass's cell, or the speed of its quench. This method missed its lab check on glasses. r²SCAN (or PBEsol, for one with moments) was off by a factor of 1.5 on average, where our limit for passing is 1.35, against the measured resistivities of 14 amorphous alloys of transition metals with Si, Al or N. It was too low for 12 of them, and sevenfold too low for the richest in Si. It also put two of Ti with Si in the wrong order, among three pairs that differ only in composition. All were of two elements, only one had N, and none had Cu, Ru, Rh, Ir, B, C, O or two transition metals."], "members": [{"member": "20.0 at.% P", "r²SCAN": 131.0, "PBEsol": 126.0, "LDA": 124.0}, {"member": "35.0 at.% P", "r²SCAN": 153.0, "PBEsol": 148.0, "LDA": 147.0}], "agreement": {"margin": 10.0, "all methods": {"on_each_member's_sign": {"agree": 2, "disagree": 0}, "on_each_pair's_order": {"agree": 1, "disagree": 0}}, "PBEsol against r²SCAN": {"on_each_member's_sign": {"agree": 2, "disagree": 0}, "on_each_pair's_order": {"agree": 1, "disagree": 0}, "mean_difference": -5.0, "mean_absolute_difference_as_percent_of_the_mean_size": 3.5, "mean_absolute_difference_in_changes_between_members_as_percent_of_their_mean_size": 0.0}, "LDA against r²SCAN": {"on_each_member's_sign": {"agree": 2, "disagree": 0}, "on_each_pair's_order": {"agree": 1, "disagree": 0}, "mean_difference": -6.5, "mean_absolute_difference_as_percent_of_the_mean_size": 4.6, "mean_absolute_difference_in_changes_between_members_as_percent_of_their_mean_size": 4.5}}}]}